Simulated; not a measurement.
{"fragment": "SiH3N(CH3)2", "formula": "SiC2H9N", "covered_by": "Co*, 6 in the cell, or 5.4 a nm²", "face": "CoSi₂(111)", "about": "Part of a network of reactions for the thermal atomic layer deposition of CoSi2 on itself. The slab was cut from the crystal at rev-vdW-DF2's lattice (a = 5.349 Å), and is 10.7 Å thick, with its lowest 50% of atoms held and Si outermost. In rev-vdW-DF2 it had the lowest surface energy of 18 endings of 9 low-index faces that aren't polar, each in its smallest cell, at chemical potentials midway between those of the film's equilibria with its two neighbouring solids. In rev-vdW-DF2's tests of this slab with Cl, CO and an adatom, a finer k-mesh than the energies' moved an energy of adsorption by up to 0.02 eV (1.6%), a wider cell (where the site was the same) by 0.01 eV (1.2%), and more held layers by 0.09 eV (7.5%), where the percentages are of those energies' mean size.", "method": "Plane-wave PAW DFT in our DFT code. rev-vdW-DF2 made the structures and vibrations, from starts that learned potentials proposed, and r²SCAN+rVV10, optB88-vdW and RPBE are single points on those structures. optB88-vdW is close kin to rev-vdW-DF2, so their agreement shows little. RPBE has no dispersion, so it binds large fragments too weakly, to the slab and to each other. A star marks what is adsorbed. Energies are electronic, with no zero-point energy unless they say so. PET-MAD ran with D3 dispersion. The slab is Co36Si72, with its lowest 54 atoms held, in a cell of 1.12 nm² by 27.5 Å, with a dipole correction. Its k-mesh is 2×2 shifted for structures and 3×3 shifted for energies, which are extrapolated from a Gaussian smearing of 0.2 eV. Each energy had a search for lower electronic states. rev-vdW-DF2's also tested for a magnet, and the other methods have spin only where it found one. But r²SCAN+rVV10, which favours magnets, was tried with spin on this layer in any case. In a bond or a structure the slab's atoms are marked (s) and the layer's (l), and z is from the slab's highest atom under the layer alone. Atoms count as bonded within 1.22 times the sum of their covalent radii plus 0.1 Å, and hollows of different stacking aren't told apart. Wavenumbers are with the slab held still, so by the reduced mass the stretch of a bond to one of its atoms is too low, by up to about half where that atom is much the lighter. The layer is held still too, so the stretch of a heavy atom's bond to one of its light atoms can be several times too low. The layer serves as the surface. Its atoms stay near their places in the lowest arrangement found in which all touch the slab, and none of the slab's moves by over about 1.8 Å. Each energy is taken against that layer alone. Whatever the equation names is added to the whole layer. Whether such a layer would form, or last at a process's temperature, isn't tested here.", "the_layer_alone_in_rev-vdW-DF2": {"copies_by_their_bonds": {"Co to 3 Co and 4 Si": 6}}, "known_errors": ["Against 9 binding energies of H, O and small molecules on Ru, Rh and Ir, derived from measurements, the mean absolute error was 0.33 eV (29% of the mean size) in rev-vdW-DF2, 0.49 (43%) in r²SCAN+rVV10, 0.33 (29%) in optB88-vdW and 0.29 (25%) in RPBE. In rev-vdW-DF2, all of them were too strong. RPBE's error is mostly that of NH₃ and two alkanes, which it binds too weakly or not at all. In rev-vdW-DF2, 7 differences between them of over 0.2 eV (0.61 on average) were 25% off, and 100% had the right sign. So rev-vdW-DF2 missed our pass mark (0.2 eV and 25%, with differences under 50% off and 85% right in sign). Trends between faces are barely tested. No measured case had a halogen, a precursor or a large ligand, or was on Mo or a compound.", "That check is of clean faces. Among spectators only two values were checked, water's binding among O on Ru and CO's barrier to burning among O on Rh (with 0.44 of a layer, against the measured 0.5), and the mean absolute error was 0.18 eV (20% of the mean size) in rev-vdW-DF2, 0.33 (37%) in r²SCAN+rVV10, 0.18 (21%) in optB88-vdW and 0.27 (30%) in RPBE. These are too few for a pass.", "A lower arrangement may exist. A fragment that is no step's reactant has seldom had such a start.", "Of 161 random states and tops on covered faces, a search twice as long from another seed found one lower by over 0.1 eV for 29 (18%), by 1.12 eV at most, and only a higher one for 25. It found one for 1 of the 2 that had none.", "In 14 random cases with no spin in the narrower cells, VASP's r²SCAN+rVV10 gave the saddles' heights over their two ends within 0.008 eV of this program's on average (1.0% of their mean size), and 0.04 eV at worst."], "search": "The learned potential PET-MAD relaxed 112 starts, and then 64 changes to the lowest. The starts brought the free molecule down onto the layer, and as that could bond its centre to the surface, 48 more were docked. Another learned potential relaxed the lowest again, with more starts. DFT relaxed 3 of the proposed structures. The given state is from one that was taken from the path of a step.", "reaction": "SiH3N(CH3)2(g) → SiH3N(CH3)2*", "its_energy_eV": {"covered": {"rev-vdW-DF2": -2.98, "r²SCAN+rVV10": -3.08, "optB88-vdW": -2.85, "RPBE": -1.69, "range": "1.39 eV, 52% of their mean size (0.23 eV without RPBE)", "signs": "agree"}, "clean": {"rev-vdW-DF2": -1.0, "r²SCAN+rVV10": -1.15, "optB88-vdW": -1.03, "RPBE": 0.07}}, "rise_from_the_clean_face_eV": {"rev-vdW-DF2": -1.97, "r²SCAN+rVV10": -1.93, "optB88-vdW": -1.81, "RPBE": -1.76, "range": "0.21 eV, 11% of their mean size (0.16 eV without RPBE)", "signs": "agree"}, "in_rev-vdW-DF2": {"bonded": "N to 1 Co; Si to 2 Co and 1 Si; H to 1 Co (×2)", "bonded_on_the_clean_face": "N to 1 Si", "bonds_to_the_slab_Å": {"N5–Co(l)": [2.03], "Si10–Co(l)": [2.31, 2.31], "Si10–Si(s)": [2.7], "H12–Co(l)": [1.52], "H13–Co(l)": [1.52]}, "own_bonds_Å": {"C1–N5": 1.49, "N5–C6": 1.49, "N5–Si10": 1.86, "Si10–H11": 1.51, "Si10–H12": 1.89, "Si10–H13": 1.88}, "bader_charge_e": 0.02, "bader_charges_e": {"C1": 0.29, "N5": -1.29, "C6": 0.29, "Si10": 1.87}, "work_function_eV": {"the_layer_alone": 4.79, "with_it": 4.36}, "wavenumbers_cm-1": "75 133 133 191 200 230 242 294 315 347 353 404 462 463 576 639 752 811 887 997 1076 1093 1141 1198 1383 1410 1420 1430 1439 1447 1851 1853 2053 2902 2906 2980 2980 3032 3032", "structure_Å": "C1 0.00 0.00 3.01; H2 -0.95 0.54 3.15; H3 0.70 0.66 2.48; H4 0.42 -0.25 3.99; N5 -0.25 -1.24 2.22; C6 -1.20 -2.07 3.01; H7 -2.14 -1.52 3.15; H8 -1.42 -3.01 2.48; H9 -0.76 -2.31 4.00; Si10 1.32 -2.15 1.80; H11 1.88 -2.47 3.16; H12 2.42 -0.62 1.87; H13 0.55 -3.86 1.87; Co(l) -1.01 -0.80 0.39; Si(s) 2.82 -3.01 -0.28; Co(l) 0.88 -3.92 0.38; Co(l) 2.63 -0.88 0.38"}, "notes": ["SiH3N(CH3)2* is bound differently on the clean face (N to 1 Si), so the two faces' values are of unlike states."], "doubts": ["Some of these results are doubtful; see the notes after them."], "notes_on_the_results": {"doubts": ["SiH3N(CH3)2* has a moment in r²SCAN+rVV10 that differs from rev-vdW-DF2's by over 2 μB, so that energy may include the slab's own magnetism.", "In rev-vdW-DF2 2 of 3 starts of SiH3N(CH3)2* didn't stay as they were. The lowest of those became SiH2N(CH3)2* + H*, 0.00 eV below the given state, which may be short-lived.", "On PET-MAD 68 of 112 starts of SiH3N(CH3)2* broke up, so it may split as it lands. Its state is only the lowest that stayed whole.", "The layer alone has a moment in r²SCAN+rVV10 that differs from rev-vdW-DF2's by over 2 μB, so that energy may include the slab's own magnetism."]}, "run_times": ["a search for a fragment's layers with the learned potential PET-MAD (134 atoms): 1,951 s on 16 vCPUs (AMD EPYC).", "anneals by molecular dynamics, and relaxations with a learned potential, and not DFT (114 atoms): 98 s on one shared H100.", "relaxations with a learned potential, and not DFT, 2 runs (114 to 127 atoms): 1 to 22 s each on one shared H100.", "rev-vdW-DF2 relaxation of a slab in our DFT code, 7 runs (114 to 127 atoms): 121 to 306 s each on 16 vCPUs (AMD EPYC, Intel Xeon).", "rev-vdW-DF2 single point on a slab in our DFT code, with a search for lower electronic states, 3 runs (114 to 127 atoms): 68 to 420 s each on 16 vCPUs (AMD EPYC, Intel Xeon).", "a search for a fragment's poses with the learned potential PET-MAD (127 atoms): 2,843 s on 16 vCPUs (Intel Xeon).", "r²SCAN+rVV10 single point on a slab in our DFT code, with a search for lower electronic states, 2 runs (114 to 127 atoms): 173 to 185 s each on 16 vCPUs (AMD EPYC).", "optB88-vdW single point on a slab in our DFT code, with a search for lower electronic states, 2 runs (114 to 127 atoms): 67 to 113 s each on 16 vCPUs (AMD EPYC, Intel Xeon).", "RPBE single point on a slab in our DFT code, with a search for lower electronic states, 2 runs (114 to 127 atoms): 55 to 66 s each on 16 vCPUs (AMD EPYC, Intel Xeon).", "r²SCAN+rVV10 single point on a slab in our DFT code, with a search for lower electronic states, 2 runs (114 to 127 atoms): 404 to 503 s each on 32 vCPUs (AMD EPYC, Intel Xeon).", "rev-vdW-DF2 force constants of an adsorbate by finite differences in our DFT code, 3 runs (127 atoms): 338 to 1,372 s each on 16 vCPUs (AMD EPYC, Intel Xeon)."]}